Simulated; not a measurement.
{"formula": "AgGaSe2", "space_group": "I-42d", "property": "the elastic constants, and the bulk, shear and Young's moduli", "method": {"name": "small strains, starting from the crystal as relaxed in PBE", "program": "our DFT code", "run_in": "PBE", "as_run": ["Our DFT code strained the relaxed crystal, in PBE."], "in_general": "The cell is strained slightly along each independent direction, its atoms are relaxed, and the elastic constants are read from the stresses, in the ground state's own method and magnetic order. The moduli are Hill's means for a dense polycrystal at 0 K. They say how a perfect crystal gives at first, and nothing of when it yields or breaks. Our DFT code, VASP or ABINIT gives the forces and stresses, and our own scripts fit the constants to them. Outside our DFT code they also relax the atoms, and they correct VASP's stress for its cutoff."}, "notes": ["Our DFT code strained the relaxed crystal, in PBE."], "values": {"bulk_modulus_in_GPa": 50, "shear_modulus_in_GPa": 18, "Young's_modulus_in_GPa": 48}, "structure": {"cell": {"a": 6.046, "c": 11.263}, "sites": [["Ag", "4a", 0, 0, 0], ["Ga", "4b", 0, 0, 0.5], ["Se", "8d", 0.2787, 0.25, 0.125]], "relaxed_in": "PBE", "starting_structure": "a measured one from the Crystallography Open Database"}, "notes_on_the_results": {"notes": ["Elastic constants in GPa (atoms relaxed under strains of about 1%, x along a and y in the plane of a and b): C₁₁ = 68.1, C₁₂ = 43.1, C₁₃ = 42.7, C₃₃ = 61.1, C₄₄ = 23.0, C₆₆ = 26.2.", "A polycrystal, by Hill's mean: bulk modulus 50.4 GPa, shear modulus 17.8 GPa, Young's modulus 47.8 GPa, Poisson's ratio 0.34."]}, "run_times": {"this_calculation": ["Our DFT code, PBE relaxation in a fixed cell for the elastic constants, 5 runs (8 atoms, 11×11×11 k-mesh): from 43 s (5 steps) to 2.0 min (6 steps) on 16 vCPUs, summing to 6.8 min.", "Our DFT code, PBE single point for the elastic constants (8 atoms, 11×11×11 k-mesh): 28 s on 4 vCPUs (Intel Xeon).", "Together these used 1.9 vCPU-hours."]}}